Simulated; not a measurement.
{"formula": "LaAgPb", "space_group": "P6_3mc", "property": "Seebeck coefficient against doping and temperature", "of": {"carriers": "electrons"}, "method": {"name": "Boltzmann equation at a constant relaxation time, on r²SCAN's bands with spin–orbit coupling", "program": "The DFT code and BoltzTraP2 26.3.1", "known_error": "In our tests on six undoped semimetals at 300 K, it had the wrong sign in four, and missed the measured coefficients by 9 to 177 μV/K. In later tests with the DFT code on ScAs and WSi₂, whose bands overlap by over 1 eV, it had the right signs, and missed their small coefficients by up to 7 μV/K. Our only test on a doped crystal whose bands overlap by over 0.1 eV in r²SCAN was Cu₃SbSe₄, which is really a semiconductor, and there it missed measured coefficients by up to 340 μV/K."}, "notes": ["BoltzTraP2 interpolated the bands from 670 k-points that symmetry leaves distinct, and misses further points near the edges by about 3 meV.", "Each mass is that of one parabolic band with as many electrons and the same conductivity or Seebeck coefficient. Those are of the electrons alone, and count the undoped crystal's own among them.", "The values without an axis are for grains of all orientations side by side.", "While one sign of carrier conducts, the coefficient depends on how the relaxation time changes with energy, and not on its length. The second set of values has scattering in proportion to the density of states, which in doped crystals missed measurements by more, nearly always falling short, and sometimes had the wrong sign. Among undoped semimetals it had the measured sign in CoSi, NbP, NbAs, TaAs and ScAs, but on r²SCAN's bands not in Fe₂VAl.", "Doping only moves the Fermi level in the static crystal's bands, which is crude at 10²¹ per cm³. Phonon drag and polarons are left out, and whether the crystal can be so doped or so heated isn't calculated."], "caution": "Some of these results are doubtful; see the notes after them.", "values": {"net_doping_per_cm3": [1e+18, 1e+19, 1e+20, 1e+21], "seebeck_coefficient_microvolt_per_K": {"300 K": [-40, -41, -50, -42], "600 K": [-44, -46, -61, -74], "900 K": [-36, -38, -53, -88]}, "seebeck_coefficient_with_scattering_by_density_of_states_microvolt_per_K": {"300 K": [93, 95, 97, 14], "600 K": [46, 48, 67, 66], "900 K": [20, 22, 34, 75]}, "seebeck_coefficient_by_axis_microvolt_per_K": {"a": {"300 K": [-32, -33, -41, -31], "600 K": [-33, -34, -46, -55], "900 K": [-25, -26, -38, -65]}, "c": {"300 K": [-84, -86, -93, -71], "600 K": [-100, -104, -128, -118], "900 K": [-81, -84, -112, -140]}}, "conductivity_over_relaxation_time_1e18_per_ohm_m_s": {"300 K": [18, 18, 21, 44], "600 K": [19, 19, 21, 42], "900 K": [22, 23, 24, 40]}, "conductivity_over_relaxation_time_by_axis_1e18_per_ohm_m_s": {"a": {"300 K": [23, 23, 26, 48], "600 K": [24, 24, 26, 45], "900 K": [27, 27, 28, 42]}, "c": {"300 K": [7.6, 7.8, 10, 37], "600 K": [9.5, 9.6, 12, 37], "900 K": [13, 14, 15, 37]}}, "undoped_seebeck_coefficient_microvolt_per_K": {"300 K": -39, "600 K": -44, "900 K": -36}, "undoped_seebeck_coefficient_with_scattering_by_density_of_states_microvolt_per_K": {"300 K": 93, "600 K": 45, "900 K": 20}, "undoped_seebeck_coefficient_by_axis_microvolt_per_K": {"a": {"300 K": -32, "600 K": -33, "900 K": -25}, "c": {"300 K": -84, "600 K": -100, "900 K": -81}}, "undoped_conductivity_over_relaxation_time_1e18_per_ohm_m_s": {"300 K": 18, "600 K": 19, "900 K": 22}, "undoped_conductivity_over_relaxation_time_by_axis_1e18_per_ohm_m_s": {"a": {"300 K": 23, "600 K": 24, "900 K": 27}, "c": {"300 K": 7.6, "600 K": 9.4, "900 K": 13}}, "undoped_carriers_of_each_sign_per_cm3": {"300 K": 9.8e+19, "600 K": 1.3e+20, "900 K": 2e+20}, "fermi_level_above_the_conduction_band_bottom_eV": {"300 K": [0.02, 0.03, 0.05, 0.16], "600 K": [-0.01, -0.01, 0.01, 0.14], "900 K": [-0.05, -0.05, -0.02, 0.12]}, "conductivity_mass_in_electron_masses": {"300 K": [0.56, 0.57, 0.59, 0.82], "600 K": [0.71, 0.71, 0.72, 0.9], "900 K": [0.86, 0.86, 0.87, 1.0]}, "seebeck_mass_in_electron_masses": {"300 K": [1.8, 1.8, 1.8, 2.0], "600 K": [1.9, 1.9, 1.9, 2.0], "900 K": [1.9, 1.9, 1.9, 1.9]}, "highest_power_factor_over_relaxation_time_1e10_W_per_m_K2_s": {"300 K": 8.0, "600 K": 23, "900 K": 31}, "doping_at_that_power_factor_per_cm3": {"300 K": 1e+21, "600 K": 1e+21, "900 K": 1e+21}, "seebeck_coefficient_at_that_power_factor_microvolt_per_K": {"300 K": -43, "600 K": -74, "900 K": -88}, "overlap_of_these_bands_eV": 0.59}, "structure": {"cell": {"a": 4.905, "c": 7.951}, "sites": [["La", "2a", 0, 0, 0], ["Ag", "2b", "1/3", "2/3", 0.1978], ["Pb", "2b", "1/3", "2/3", 0.7832]], "relaxed_in": "r²SCAN", "starting_structure": "a calculated one from the Materials Project"}, "ground_state": {"method": "r²SCAN", "program": "dft", "energy_above_hull_meV_per_atom": 0, "magnetic_order": "none"}, "notes_on_the_results": {"notes": ["The undoped crystal's own electrons and holes change the coefficient by 10 μV/K or more up to 10²¹ per cm³ at 300 K, up to 10²¹ at 600 K and up to 10²¹ at 900 K, and the second set's often at heavier doping and lower temperature too. Those values hang on the overlap, and on giving electrons and holes the same relaxation time. r²SCAN can close a real gap.", "The bands have an overlap of 0.59 eV, against an overlap of 0.35 eV without spin–orbit coupling. A narrow gap or an overlap can change much with the method, and these results with it. r²SCAN puts empty f bands too low and filled ones too high, so these results would be unreliable if the narrow f bands of La lay near a band edge, which this calculation doesn't tell.", "Within 0.3 eV of their bottom, the conduction bands have minima at a point near k = (0.49, 0.02, 0) (6 valleys, in one spin–orbit branch) and at M (3 valleys, in one spin–orbit branch, 0.03 eV higher). Here k is in the reciprocal axes of the conventional cell. Valleys with a barrier of under 15 meV between them count as one. Where the coupling parts the spins, a valley that is named for a point may lie beside it.", "If the real crystal has a gap, even HSE06 may leave it too narrow or closed, since the structure was relaxed without one, which can move the bonds that set it.", "The undoped values hang on the overlap, and the coefficient above all on the assumption that electrons and holes have the same relaxation time. At 300, 600 and 900 K the two sets disagree even in its sign, so the bands alone don't settle it.", "The highest power factor is sought among the dopings of 10¹⁷ to 10²¹ per cm³ that give the coefficient the carriers' own sign, and leave the Fermi level within 0.5 eV of the overlap. At 600 and 900 K it is still rising at one of those limits. At 300, 600 and 900 K its coefficient is under 100 μV/K in size, so the carriers' own conduction of heat would leave a poor thermoelectric.", "The remaining notes are on the crystal's structure and ground state.", "Learned potentials relaxed some other structures of this formula and put them higher, and DFT didn't calculate them, so one may still be lower.", "Spin–orbit coupling takes the ground state's density of states at the Fermi level from 0.07 to 0.10 per eV per atom."]}, "run_times": {"this_property": ["r²SCAN+SOC single point with band energies, 4 runs (6 atoms, 486 k-points): from 24 s (bands at 30 k-points) to 58 s (bands at 250 k-points) on 16 vCPUs (AMD EPYC), summing to 2.9 min.", "BoltzTraP2, band interpolation and Boltzmann transport (6 atoms, 24 bands, 670 irreducible k-points): 47 s on 4 vCPUs (AMD EPYC).", "BoltzTraP2, band interpolation and search for valleys (6 atoms, 24 bands, 670 irreducible k-points): 32 s on 4 vCPUs (AMD EPYC).", "Together these used 52 vCPU-minutes."]}}